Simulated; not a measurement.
{"formula": "La4IrSn", "space_group": "P2_1/m", "property": "relaxed structure and formation energy", "method": {"name": "r²SCAN", "program": "dft", "known_error": "On alloys and other crystals with few anions or none in our tests, it missed measured formation enthalpies by 0.05 eV per atom and volumes by 1.5% on average. Its competing phases and elements may have used any of our builds. Put on one zero, their energies agreed within 0.13 meV per atom in nine of ten, but about one magnetic run in fifty ended in another state."}, "notes": ["A learned potential took the relaxation's first steps, and DFT finished it. No distortion of lower symmetry was looked for, except any that an order of spins or orbitals brings, so the crystal may be unstable against one.", "The values with spin–orbit coupling rest on a further run, with no atom moved and the spins started along c. All the others leave it out.", "The hull is built from a list of measured and predicted phases of these elements, in the same method. Most of those were relaxed by a learned potential and then loosely by DFT, which in a few left the potential's cell as it was.", "In our tests the cohesive energies of 22 transition metals missed by 0.4 eV per atom on average, and a compound carries its elements' errors in proportion.", "The states at the Fermi level are averaged over about 0.1 eV.", "A label such as La1 counts that element's sites, in the structure's order.", "The formation energy is relative to double hcp La, fcc Ir and grey Sn.", "Our list of phases has no other structure of this formula, so none was compared.", "r²SCAN puts grey tin, the reference for Sn, about 0.1 eV per atom too far below white tin, the metal (against the real difference in Mehl et al., arXiv:2010.07168). So a metal's formation energy can be about 0.1 eV too high for each Sn atom, as our fit to measured intermetallics also finds, with a wide scatter. That changes its energy above the hull only where elemental Sn is a competing phase."], "caution": "Some of these results are doubtful; see the notes after them.", "values": {"formation_energy_eV_per_atom": -0.679, "energy_above_hull_meV_per_atom": 66, "cohesive_energy_eV_per_atom": 5.03, "band_gap_eV": 0.0, "states_at_fermi_level_per_eV_per_atom": 0.72, "unenhanced_sommerfeld_coefficient_mJ_per_K2_per_mol_of_atoms": 1.69, "density_g_per_cm3": 7.35, "volume_Å3_per_atom": 32.64, "magnetic_order": "antiferromagnetic", "kind_of_order_is_decided_in_this_method": true, "net_moment_μB_per_formula_unit": 0.0, "formation_energy_with_spin_orbit_eV_per_atom": -0.673, "band_gap_with_spin_orbit_eV": 0.0, "states_at_fermi_level_with_spin_orbit_per_eV_per_atom": 0.7, "dimensions_of_bonding": 3, "is_polar": false, "nearest_neighbours_Å": {"La–Ir": 2.84, "La–Sn": 3.29}, "neighbours": {"La1": "1 Ir at 2.84 Å, 1 Sn at 3.29 Å (Ir–La–Sn 128°) and 9 La at 3.70 to 4.00 Å [3 more Ir at 3.87 to 4.00 Å]", "La2": "1 Ir at 2.92 Å, 4 Sn (1 at 3.38, 2 at 3.74 and 1 at 3.79 Å) and 7 La at 3.75 to 4.14 Å", "La3": "2 Ir at 2.85 and 3.03 Å (99° apart), 2 Sn at 3.39 and 3.40 Å and 9 La at 3.53 to 4.14 Å", "Ir": "6 La at 2.84 to 3.03 Å [trigonal prism]", "Sn": "9 La at 3.29 to 3.79 Å"}, "lowest_mixture_of_other_formulas": [{"formula": "La5IrSn2", "space_group": "Pbam", "share_of_atoms": 0.667, "formation_energy_eV_per_atom": -0.85, "structure_is_from": "Alexandria"}, {"formula": "La3Ir", "space_group": "Pnma", "share_of_atoms": 0.333, "formation_energy_eV_per_atom": -0.535, "structure_is_from": "the Materials Project"}], "energy_above_that_mixture_meV_per_atom": 66}, "structure": {"cell": {"a": 6.484, "b": 7.209, "c": 8.413, "beta": 95.16}, "sites": [["La", "2e", 0.102, 0.25, 0.0671], ["La", "2e", 0.8426, 0.25, 0.6267], ["La", "4f", 0.3978, 0.5052, 0.7801], ["Ir", "2e", 0.6811, 0.25, 0.9392], ["Sn", "2e", 0.2868, 0.25, 0.4446]], "relaxed_in": "r²SCAN", "before_relaxation": {"source": "a calculated one from the Alexandria database", "space_group": "P2_1/m", "cell": {"a": 6.43, "b": 7.122, "c": 8.467, "beta": 93.95}, "sites": [["La", "2e", 0.1087, 0.25, 0.0794], ["La", "2e", 0.8397, 0.25, 0.6213], ["La", "4f", 0.3934, 0.5067, 0.7819], ["Ir", "2e", 0.6905, 0.25, 0.9362], ["Sn", "2e", 0.2944, 0.25, 0.4499]]}}, "notes_on_the_results": {"notes": ["DFT often gives a metal weak moments that the real one lacks, so this one's may not be real."]}, "run_times": {"relaxation_and_ground_state": ["The learned potential PET-MAD, first guess at the structure, which DFT may not use (12 atoms): 12 s on 4 vCPUs (Intel Xeon).", "r²SCAN single point, 2 runs (12 atoms): 18 s (90 k-points, light settings) and 55 s (36 k-points, spin-polarised) on 4 vCPUs (Intel Xeon).", "r²SCAN single point, 12 runs (12 atoms, spin-polarised): from 10 s (90 k-points, light settings) to 2.6 min (252 k-points) on 16 vCPUs, summing to 10 min.", "r²SCAN relaxation, 2 runs (12 atoms, spin-polarised, 7 steps): 50 s (120 k-points) and 2.9 min (112 k-points) on 16 vCPUs.", "r²SCAN single point with band energies (12 atoms, 252 k-points, bands at 198 k-points, spin-polarised): 2.7 min on 16 vCPUs (Intel Xeon).", "r²SCAN single point with density of states (12 atoms, 54 k-points, 432-point k-mesh for the density of states, spin-polarised): 53 s on 16 vCPUs (Intel Xeon).", "r²SCAN+SOC single point with density of states (12 atoms, 54 k-points, 432-point k-mesh for the density of states): 5.6 min on 16 vCPUs (Intel Xeon).", "Together these used 6.2 vCPU-hours."]}}